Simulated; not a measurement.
{"formula": "La5YAl6", "space_group": "Immm", "property": "electric field gradients and quadrupole couplings", "method": {"name": "r²SCAN", "program": "dft", "known_error": "In our tests on 74 crystals, 83 quadrupole couplings of various elements lay typically 10% from the measured ones, and within 25% four times in five, though small ones can be far off."}, "notes": ["The gradients are for atoms at rest. Vzz is the tensor's principal value of largest size. A coupling is the size of eQVzz/h, for the isotope's tabulated quadrupole moment Q (Stone, IAEA, INDC(NDS)-0833, 2021). A site's number counts its element's sites in the structure's order.", "At La1, La2, La3 and Y, a coarser mesh of k-points may change the gradient by up to a quarter, or by 0.04 × 10²¹ V/m² where it is small."], "caution": "Some of these results are doubtful; see the notes after them.", "structure": {"cell": {"a": 5.361, "b": 7.482, "c": 16.099}, "sites": [["La", "2a", 0, 0, 0], ["La", "4i", 0, 0, 0.3223], ["La", "4j", 0.5, 0, 0.1613], ["Y", "2d", 0.5, 0, 0.5], ["Al", "4h", 0, 0.22, 0.5], ["Al", "8l", 0, 0.2658, 0.1603]], "relaxed_in": "r²SCAN", "starting_structure": "a calculated one from the Alexandria database"}, "values": {"sites": {"La1": {"Vzz_1e21_V_per_m2": -5.75, "asymmetry": 0.55, "isotope": "139La", "quadrupole_coupling_size_MHz": 28.7, "highest_NQR_line_MHz": 5.95}, "La2": {"Vzz_1e21_V_per_m2": 3.02, "asymmetry": 0.02, "isotope": "139La", "quadrupole_coupling_size_MHz": 15.0, "highest_NQR_line_MHz": 3.22}, "La3": {"Vzz_1e21_V_per_m2": -1.06, "asymmetry": 0.51, "isotope": "139La", "quadrupole_coupling_size_MHz": 5.27, "highest_NQR_line_MHz": 1.1}, "Y": {"Vzz_1e21_V_per_m2": -1.67, "asymmetry": 0.65}, "Al1": {"Vzz_1e21_V_per_m2": -0.35, "asymmetry": 0.69, "Vzz_axis": "along b (towards a neighbouring Al)", "isotope": "27Al", "quadrupole_coupling_size_MHz": 1.26, "highest_NQR_line_MHz": 0.35}, "Al2": {"Vzz_1e21_V_per_m2": -0.21, "asymmetry": 0.75, "Vzz_axis": "along its bonds to La and Y", "isotope": "27Al", "quadrupole_coupling_size_MHz": 0.742, "highest_NQR_line_MHz": 0.204}}}, "ground_state": {"method": "r²SCAN", "program": "dft", "energy_above_hull_meV_per_atom": 78, "magnetic_order": "none"}, "notes_on_the_results": {"notes": ["At Al2, a coarser mesh of k-points changes the gradient by 8%.", "By Löwdin's projections, Al1's p orbital along the axis of Vzz holds 0.73 electrons, and the two across it 0.71 each on average; Al2's p orbital along the axis of Vzz holds 0.73 electrons, and the two across it 0.70 each on average. These counts move charge from anions to cations, so they compare only between sites with like neighbours, and to about 0.03 electron. In our tests an imbalance of under 0.2 electron followed the gradient poorly."]}, "run_times": {"this_property": ["r²SCAN single point with electric field gradients, 2 runs (12 atoms): 9 s (320 k-points) and 13 s (576 k-points) on 16 vCPUs (AMD EPYC).", "r²SCAN single point (12 atoms, 320 k-points): 13 s on 16 vCPUs (AMD EPYC).", "Together these used 9.3 vCPU-minutes."]}}